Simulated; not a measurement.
{"formula": "Rb2Bi2(SeO3)3F2", "space_group": "Cm", "property": "infrared spectrum", "method": {"name": "r²SCAN, from the harmonic vibrations at Γ and the Born charges", "program": "dft", "known_error": "In our tests of r²SCAN on 200 measured infrared and Raman lines of 41 crystals, half of the frequencies were within 1.6% and nine in ten within 7%, soft ones worst, but no intensity was compared with a measurement."}, "notes": ["By symmetry, the optical modes are 30A′ + 21A″, seen in both Raman and infrared spectra.", "Only a few kinds of bond are examined in naming a mode's motion, so it may also stretch others.", "The lines are at their harmonic, transverse frequencies. Stability away from Γ wasn't calculated. Intensities are areas, averaged over directions and for a mole of the formula as it's written. A relative one has the largest as 100. Brackets give the direction of the field that is absorbed. Only the main shares of the kinetic energy are given.", "r²SCAN can greatly overstate the polar distortion of a salt of Pb or Bi, and the frequencies and the static permittivity may then be well off.", "The values leave out spin–orbit coupling.", "The remaining notes are on the crystal's structure and ground state.", "With spin–orbit coupling a gap in r²SCAN is usually too narrow, so it needn't be nearer the real one than the gap without."], "caution": "Some of these results are doubtful; see the notes after them.", "structure": {"cell": {"a": 13.189, "b": 5.971, "c": 7.719, "beta": 92.91}, "sites": [["Rb", "2a", 0, 0, 0], ["Rb", "2a", 0.4246, 0, 0.3419], ["Bi", "2a", 0.1151, 0, 0.5226], ["Bi", "2a", 0.7115, 0, 0.1821], ["Se", "2a", 0.3088, 0, 0.8973], ["Se", "2a", 0.6117, 0, 0.7498], ["Se", "2a", 0.8432, 0, 0.5623], ["O", "2a", 0.1878, 0, 0.8135], ["O", "2a", 0.5843, 0, 0.9635], ["O", "2a", 0.9415, 0, 0.4246], ["O", "4b", 0.0378, 0.2849, 0.6683], ["O", "4b", 0.2723, 0.2842, 0.4775], ["O", "4b", 0.3092, 0.2237, 0.0357], ["F", "4b", 0.0973, 0.2522, 0.2669]], "relaxed_in": "r²SCAN", "starting_structure": "a measured one from the Crystallography Open Database"}, "values": {"infrared_active_lines": 51, "strongest_line_cm-1": 666, "its_intensity_km_per_mol": 1704, "total_intensity_km_per_mol": 11446, "highest_polar_longitudinal_frequency_cm-1": 830, "lines": [{"frequency_cm-1": 49, "symmetry": "A″ (∥ b)", "relative_intensity": 19, "raman_active": true, "kinetic_energy": "O 57%, Bi 17%"}, {"frequency_cm-1": 65, "symmetry": "A′ (⊥ b)", "relative_intensity": 2, "raman_active": true, "kinetic_energy": "Bi 57%, Rb 30%"}, {"frequency_cm-1": 69, "symmetry": "A″ (∥ b)", "relative_intensity": 3, "raman_active": true, "kinetic_energy": "Rb 34%, Se 30%, Bi 18%"}, {"frequency_cm-1": 72, "symmetry": "A′ (⊥ b)", "relative_intensity": 3, "raman_active": true, "kinetic_energy": "Rb 48%, Bi 40%"}, {"frequency_cm-1": 73, "symmetry": "A″ (∥ b)", "relative_intensity": 2, "raman_active": true, "kinetic_energy": "O 32%, Rb 24%, Bi 24%"}, {"frequency_cm-1": 79, "symmetry": "A′ (⊥ b)", "relative_intensity": 0, "raman_active": true, "kinetic_energy": "Rb 60%, Bi 32%"}, {"frequency_cm-1": 83, "symmetry": "A′ (⊥ b)", "relative_intensity": 3, "raman_active": true, "kinetic_energy": "Rb 55%, Se 20%"}, {"frequency_cm-1": 84, "symmetry": "A″ (∥ b)", "relative_intensity": 4, "raman_active": true, "kinetic_energy": "Rb 45%, Bi 29%, O 15%"}, {"frequency_cm-1": 96, "symmetry": "A′ (⊥ b)", "relative_intensity": 0, "raman_active": true, "kinetic_energy": "Se 33%, Rb 28%, O 20%"}, {"frequency_cm-1": 96, "symmetry": "A″ (∥ b)", "relative_intensity": 4, "raman_active": true, "kinetic_energy": "O 41%, Rb 21%, F 19%"}, {"frequency_cm-1": 97, "symmetry": "A′ (⊥ b)", "relative_intensity": 9, "raman_active": true, "kinetic_energy": "Rb 38%, Se 33%, O 18%"}, {"frequency_cm-1": 107, "symmetry": "A″ (∥ b)", "relative_intensity": 1, "raman_active": true, "kinetic_energy": "O 76%, Rb 16%", "motion": "turns SeO₃ groups"}, {"frequency_cm-1": 110, "symmetry": "A′ (⊥ b)", "relative_intensity": 10, "raman_active": true, "kinetic_energy": "Rb 35%, Se 29%, O 17%"}, {"frequency_cm-1": 116, "symmetry": "A′ (⊥ b)", "relative_intensity": 22, "raman_active": true, "kinetic_energy": "Bi 32%, Se 32%, O 21%"}, {"frequency_cm-1": 116, "symmetry": "A″ (∥ b)", "relative_intensity": 0, "raman_active": true, "kinetic_energy": "O 47%, Se 27%"}, {"frequency_cm-1": 123, "symmetry": "A′ (⊥ b)", "relative_intensity": 11, "raman_active": true, "kinetic_energy": "Se 35%, Bi 31%, O 18%"}, {"frequency_cm-1": 124, "symmetry": "A′ (⊥ b)", "relative_intensity": 6, "raman_active": true, "kinetic_energy": "Se 37%, Rb 30%, O 15%"}, {"frequency_cm-1": 130, "symmetry": "A″ (∥ b)", "relative_intensity": 3, "raman_active": true, "kinetic_energy": "Se 31%, O 31%, Rb 19%"}, {"frequency_cm-1": 137, "symmetry": "A′ (⊥ b)", "relative_intensity": 3, "raman_active": true, "kinetic_energy": "Se 52%, O 27%, Bi 19%", "motion": "shifts SeO₃ groups"}, {"frequency_cm-1": 146, "symmetry": "A″ (∥ b)", "relative_intensity": 11, "raman_active": true, "kinetic_energy": "F 46%, O 16%"}, {"frequency_cm-1": 153, "symmetry": "A″ (∥ b)", "relative_intensity": 9, "raman_active": true, "kinetic_energy": "O 51%, F 23%"}, {"frequency_cm-1": 155, "symmetry": "A″ (∥ b)", "relative_intensity": 3, "raman_active": true, "kinetic_energy": "O 83%", "motion": "turns SeO₃ groups"}, {"frequency_cm-1": 159, "symmetry": "A′ (⊥ b)", "relative_intensity": 0, "raman_active": true, "kinetic_energy": "Se 57%, O 24%", "motion": "shifts SeO₃ groups"}, {"frequency_cm-1": 187, "symmetry": "A″ (∥ b)", "relative_intensity": 0, "raman_active": true, "kinetic_energy": "O 90%", "motion": "turns SeO₃ groups"}, {"frequency_cm-1": 194, "symmetry": "A′ (⊥ b)", "relative_intensity": 13, "raman_active": true, "kinetic_energy": "F 78%"}, {"frequency_cm-1": 203, "symmetry": "A′ (⊥ b)", "relative_intensity": 12, "raman_active": true, "kinetic_energy": "O 84%", "motion": "turns SeO₃ groups"}, {"frequency_cm-1": 217, "symmetry": "A′ (⊥ b)", "relative_intensity": 10, "raman_active": true, "kinetic_energy": "O 80%", "motion": "turns SeO₃ groups"}, {"frequency_cm-1": 229, "symmetry": "A″ (∥ b)", "relative_intensity": 10, "raman_active": true, "kinetic_energy": "F 53%, O 41%"}, {"frequency_cm-1": 232, "symmetry": "A′ (⊥ b)", "relative_intensity": 16, "raman_active": true, "kinetic_energy": "O 53%, F 40%"}, {"frequency_cm-1": 265, "symmetry": "A′ (⊥ b)", "relative_intensity": 0, "raman_active": true, "kinetic_energy": "F 57%, O 38%"}, {"frequency_cm-1": 272, "symmetry": "A″ (∥ b)", "relative_intensity": 13, "raman_active": true, "kinetic_energy": "O 66%, F 29%"}, {"frequency_cm-1": 316, "symmetry": "A″ (∥ b)", "relative_intensity": 15, "raman_active": true, "kinetic_energy": "F 83%", "motion": "stretches Bi–F"}, {"frequency_cm-1": 329, "symmetry": "A′ (⊥ b)", "relative_intensity": 14, "raman_active": true, "kinetic_energy": "O 51%, F 42%", "motion": "stretches Bi–F"}, {"frequency_cm-1": 332, "symmetry": "A″ (∥ b)", "relative_intensity": 1, "raman_active": true, "kinetic_energy": "O 88%", "motion": "bends SeO₃ groups"}, {"frequency_cm-1": 352, "symmetry": "A′ (⊥ b)", "relative_intensity": 16, "raman_active": true, "kinetic_energy": "O 46%, F 37%, Se 15%", "motion": "bends SeO₃ groups"}, {"frequency_cm-1": 356, "symmetry": "A″ (∥ b)", "relative_intensity": 7, "raman_active": true, "kinetic_energy": "O 91%", "motion": "bends SeO₃ groups"}, {"frequency_cm-1": 358, "symmetry": "A″ (∥ b)", "relative_intensity": 0, "raman_active": true, "kinetic_energy": "O 89%", "motion": "bends SeO₃ groups"}, {"frequency_cm-1": 382, "symmetry": "A′ (⊥ b)", "relative_intensity": 7, "raman_active": true, "kinetic_energy": "O 84%", "motion": "bends SeO₃ groups"}, {"frequency_cm-1": 398, "symmetry": "A′ (⊥ b)", "relative_intensity": 0, "raman_active": true, "kinetic_energy": "O 88%", "motion": "bends SeO₃ groups"}, {"frequency_cm-1": 430, "symmetry": "A′ (⊥ b)", "relative_intensity": 8, "raman_active": true, "kinetic_energy": "O 78%, Se 21%", "motion": "bends SeO₃ groups"}, {"frequency_cm-1": 452, "symmetry": "A′ (⊥ b)", "relative_intensity": 25, "raman_active": true, "kinetic_energy": "O 78%, Se 21%", "motion": "bends SeO₃ groups"}, {"frequency_cm-1": 507, "symmetry": "A′ (⊥ b)", "relative_intensity": 15, "raman_active": true, "kinetic_energy": "O 83%, Se 16%", "motion": "bends SeO₃ groups"}, {"frequency_cm-1": 658, "symmetry": "A″ (∥ b)", "relative_intensity": 66, "raman_active": true, "kinetic_energy": "O 78%, Se 21%", "motion": "stretches Se–O antisymmetrically"}, {"frequency_cm-1": 666, "symmetry": "A″ (∥ b)", "relative_intensity": 100, "raman_active": true, "kinetic_energy": "O 80%, Se 19%", "motion": "stretches Se–O antisymmetrically"}, {"frequency_cm-1": 673, "symmetry": "A′ (⊥ b)", "relative_intensity": 74, "raman_active": true, "kinetic_energy": "O 80%, Se 19%", "motion": "stretches Se–O antisymmetrically"}, {"frequency_cm-1": 700, "symmetry": "A″ (∥ b)", "relative_intensity": 10, "raman_active": true, "kinetic_energy": "O 81%, Se 19%", "motion": "stretches Se–O antisymmetrically"}, {"frequency_cm-1": 701, "symmetry": "A′ (⊥ b)", "relative_intensity": 4, "raman_active": true, "kinetic_energy": "O 80%, Se 19%", "motion": "stretches Se–O antisymmetrically"}, {"frequency_cm-1": 743, "symmetry": "A′ (⊥ b)", "relative_intensity": 84, "raman_active": true, "kinetic_energy": "O 81%, Se 17%", "motion": "stretches Se–O antisymmetrically"}, {"frequency_cm-1": 789, "symmetry": "A′ (⊥ b)", "relative_intensity": 8, "raman_active": true, "kinetic_energy": "O 90%", "motion": "stretches Se–O symmetrically"}, {"frequency_cm-1": 798, "symmetry": "A′ (⊥ b)", "relative_intensity": 0, "raman_active": true, "kinetic_energy": "O 90%", "motion": "stretches Se–O symmetrically"}, {"frequency_cm-1": 816, "symmetry": "A′ (⊥ b)", "relative_intensity": 11, "raman_active": true, "kinetic_energy": "O 90%", "motion": "stretches Se–O symmetrically"}]}, "ground_state": {"method": "r²SCAN", "program": "dft", "energy_above_hull_meV_per_atom": 0, "magnetic_order": "none"}, "notes_on_the_results": {"notes": ["The second strongest line, at 743 cm⁻¹, is 84% as strong as the strongest, so a small error could make them change places.", "The Born charges, as means over directions and each element's atoms, are 1.29 for Rb, 4.87 for Bi, 2.71 for Se, −1.91 for O and −1.61 for F. A line's dipole needn't follow from the mean Born charges, since their principal values run from 3.58 to 5.66 for Bi, from 1.08 to 3.90 for Se, from −3.96 to −0.72 for O and from −2.95 to −0.72 for F.", "The remaining notes are on the crystal's structure and ground state.", "Without spin–orbit coupling, a wide gap in r²SCAN of an oxide of Bi is typically within about 10% of the measured edge of absorption."]}, "run_times": {"this_property": ["r²SCAN DFPT Γ-point phonons, permittivity and Born charges with their ground state (18 atoms, 36 k-points, further k-points of its own for the field's response): 70 s on 16 vCPUs (AMD EPYC)."]}}